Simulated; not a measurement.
{"formula": "GdSn3", "space_group": "Pm-3m", "property": "optical response and colour of a metal", "method": {"name": "r²SCAN", "program": "dft", "known_error": "In our tests on 21 metals, its reflectance near 633 nm missed the measured one by 4 percentage points in the median, but by 19 to 28 in copper, TiN and AuAl₂, and in an earlier test by 38 in VN."}, "notes": ["The spectrum is that of independent particles, without local fields or spin–orbit coupling. The free electrons' damping isn't calculated, but taken as 0.1 eV. The transitions between bands are smeared by 0.1 eV, and their lifetimes, which would smooth peaks and dips, are left out.", "A reflectance is a flat surface's at normal incidence, and the colour is that of its mirror reflection in daylight. They and ε are means over polarisations. The film is free-standing and has that mean ε, and the sunlight is AM1.5G. The sphere is far smaller than the wavelength, and a value for a range is a mean over photon energy.", "The lowest plasmon is taken as the first energy at which ε₁ rises through zero with an ε₂ under 2, or under 5 if that zero is sharp. The strongest peak of energy loss can lie far higher. Over 8 eV ε₁ often grazes zero, so the plasmon can be many eV wide, and another zero could have counted. Its energy hasn't been tested against measurement.", "The remaining notes are on the crystal's structure and ground state.", "r²SCAN puts grey tin, the reference for Sn, about 0.1 eV per atom too far below white tin, the metal (against the real difference in Mehl et al., arXiv:2010.07168). So a metal's formation energy can be about 0.1 eV too high for each Sn atom, as our fit to measured intermetallics also finds, with a wide scatter. That changes its energy above the hull only where elemental Sn is a competing phase.", "r²SCAN can choose the wrong magnetic order in a metal."], "caution": "Some of these results are doubtful; see the notes after them.", "structure": {"cell": {"a": 4.704}, "sites": [["Gd", "1a", 0, 0, 0], ["Sn", "3c", 0, 0.5, 0.5]], "relaxed_in": "r²SCAN", "starting_structure": "a measured one from the Crystallography Open Database"}, "values": {"unscreened_plasma_energy_of_free_electrons_eV": 6.76, "lowest_plasmon_eV": 14.37, "interband_onset_eV": null, "reflectance_percent": {"450 nm": 69, "550 nm": 71, "633 nm": 71, "650 nm": 72}, "permittivity_at_633_nm": {"ε1": -16, "ε2": 24}, "interband_ε2": {"0.5 eV": 106, "0.75 eV": 45, "1 eV": 44, "1.25 eV": 42, "1.5 eV": 34, "2 eV": 23, "3 eV": 13, "5 eV": 7.3}, "plasmonic_quality_−ε1/ε2_at_633_nm": 0.66, "colour_CIELAB": {"L*": 87, "a*": -1, "b*": 1, "C*": 2}, "sunlight_absorbed_by_an_opaque_piece_percent": 24, "daylight_through_a_10_nm_film_percent": 17, "absorption_of_a_small_sphere_in_water_um2_per_um3": {"400 to 700 nm": 12, "700 to 1350 nm": 2.7}, "mean_interband_ε2_from_800_to_2500_nm": 48}, "ground_state": {"method": "r²SCAN", "program": "dft", "energy_above_hull_meV_per_atom": 46, "magnetic_order": "antiferromagnetic"}, "notes_on_the_results": {"notes": ["With the transitions between bands, the lowest plasmon lies at 14.37 eV, where the mean ε₁ rises through zero and ε₂, with the free electrons' part, is 0.14.", "The mean ε₂ of the transitions between bands is already over 1 at 0.3 eV, the lowest energy that is looked at, so no onset is given. A clear window, in which it stays under 1 just above the plasmon, is looked for only where the plasmon lies under 5 eV.", "The absorption of a small sphere of it in water has no strong, clear peak between 0.5 and 5 eV, but rises to 67 μm² per μm³ by 5 eV. The sphere's plasmon needs ε₁ near −3.5 and a small ε₂.", "These are the figures of the magnetic order that is given, and can change much with that order. The plasma energy and colour can be far off if the moments are false. Its magnetic order, with its orbitals, has less symmetry than the structure, and so adds to any difference between polarisations. Domains, or warmth, would average that part out. r²SCAN misplaces the f levels of Gd, so the transitions from or to them are unreliable."]}, "run_times": {"this_property": ["r²SCAN single point with independent-particle optics (8 atoms, 432 k-points, 82 empty bands, spin-polarised): 35 min on 4 vCPUs (AMD EPYC)."]}}